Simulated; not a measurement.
{"formula": "Ca2LaNbO6", "space_group": "Pc", "property": "point defect", "of": {"defect": "F on O's site", "site": ["O", "2a", 0.9694, 0.4706, 0.8139]}, "method": {"name": "r²SCAN supercell at one k-point, searched from several starting structures in PBEsol, relaxed in VASP, given its energies by single points in our DFT code, corrected for its size, and set against HSE06's band edges", "program": "VASP 6.6.1 for the supercells' structures, with our DFT code for their energies, our DFT code for the band edges and the permittivity, and pydefect 0.10.1 for the correction", "known_error": "Twenty donors' levels were 0.15 eV from measured ones on average, but the seven deeper than 0.1 eV were 0.4 off and the worst 1.4; formation energies were 0.5 eV off for Schottky and Frenkel pairs, nearly all in halides, and a like calculation of neutral oxygen vacancies was 0.8 eV off. All those tests but the oxygen vacancies' had VASP's energies for the supercells, and not our DFT code's. The cells weren't relaxed again in our DFT code, which would usually change the energies only slightly. A capture's relaxation and emission peak are more sensitive to that."}, "notes": ["Only the nearest neighbours are listed, so longer bonds may be left out. In such a compound of Nb, HSE06's gap may be too wide as well as too narrow, and the levels' depths err with it. The edges' error also passes into the formation energies of charged states, and of those with a shallow or localised carrier.", "The remaining notes are on the crystal's structure and ground state.", "In a wide-gap oxide of Ti, V, Nb, Ta, Mo or W, the gap in r²SCAN is typically 0 to 15% below the measured edge of absorption, by our tests."], "caution": "Some of these results are doubtful; see the notes after them.", "values": {"host_band_gap_eV": 5.1, "stable_charges": [1, 0], "further_charges_may_be_stable": true, "transition_levels": [{"charges": "+1/0", "above_valence_band_eV": 4.36, "below_conduction_band_eV": 0.74, "kind": "electron localised at the defect"}], "formation_energy_with_fermi_level_at_valence_band_top_eV": {"+1": -3.34, "0": 1.02}, "formation_energy_with_fermi_level_in_mid_gap_eV": -0.79, "growth_for_these_energies": {"favours_the_defect": "most", "chemical_potentials_from_elements_at_0_K_eV": {"F": -5.37, "O": -4.45}, "in_equilibrium_with": ["solid CaO from the Materials Project", "solid CaF₂ from the Materials Project", "solid CaNb₂O₄ from the Materials Project", "solid LaOF from the Materials Project"]}, "unpaired_electrons": {"+1": 0, "0": 1}, "capture_of_a_carrier": {"charge_before": 0, "captures": "hole", "zero_phonon_line_eV": 4.36, "relaxation_energy_eV": 1.04, "mean_phonon_energy_meV": 73, "huang_rhys_factor": 14.4, "classical_barrier_to_nonradiative_capture_eV": 2.64, "emission_peak_if_radiative_eV": 3.32, "emission_width_at_300_K_eV": 0.69}}, "structure": {"cell": {"a": 5.658, "b": 5.903, "c": 9.924, "beta": 124.66}, "sites": [["Ca", "2a", 0, 0.1942, 0], ["Ca", "2a", 0.2284, 0.2478, 0.7461], ["La", "2a", 0.461, 0.3036, 0.4913], ["Nb", "2a", 0.7265, 0.2474, 0.2437], ["O", "2a", 0.0674, 0.0676, 0.2998], ["O", "2a", 0.3893, 0.4273, 0.1934], ["O", "2a", 0.4823, 0.0314, 0.6762], ["O", "2a", 0.617, 0.2978, 0.0165], ["O", "2a", 0.8454, 0.1949, 0.4751], ["O", "2a", 0.9694, 0.4706, 0.8139]], "relaxed_in": "r²SCAN", "starting_structure": "a guess, made by putting other elements into another crystal's structure, and relaxing or resizing it with learned potentials"}, "ground_state": {"method": "r²SCAN", "program": "our DFT code", "energy_above_hull_meV_per_atom": 0, "magnetic_order": "none"}, "notes_on_the_results": {"notes": ["Charges from +1 to −1 were calculated, in a supercell of 80 atoms whose images lie 11.3 Å apart. There, at one mean-value k-point, away from Γ, VASP relaxed twelve defect structures with PBEsol, and then, with r²SCAN, the best at each charge that the defect held. A relaxation stops, often at its first step in the second functional, once it is predicted to gain under 4 meV more in the first or 8 meV in the second, and that gain is counted. One that runs out of steps may have up to 50 meV left. The size correction (after Kumagai and Oba) uses a static permittivity of 25 to 46 by axis. Of three sites it is on the one that is lowest at a charge of +1, by 0.19 and 0.23 eV in PBEsol. Its other charges were started only there, and on another site its levels may differ. Of the six sites that O has, only three were calculated.", "Aligned by the mean electrostatic potential, HSE06's valence-band top lies 0.72 eV below r²SCAN's, and its conduction-band bottom 0.42 eV above r²SCAN's, whose gap is 3.96 eV with the supercell's settings. Unless it is said below, a deep level stays put while those edges move, so its depth changes by that edge's shift.", "The formation energies and levels are from single points in our DFT code with r²SCAN, at the same k-point, on the structures that VASP relaxed: the perfect cell's and the defect's at a charge of +1, and also as the trapped electron distorts it. The elements' energies are our DFT code's too, as the chemical potentials are. The structures, the spins, the orbitals that decide which states count and the relaxation that follows a capture are VASP's. So are r²SCAN's own gap and band edges above, and the energy by which the perfect crystal traps a carrier, which therefore compares only roughly with the energies here.", "At the level (+1/0) the electron is localised on a single Nb (one with 1 F and 5 O neighbours). Its energy is taken from the orbital that it fills, in the distorted cell with that orbital empty, since r²SCAN would spread it out, and moves with the conduction-band bottom from r²SCAN to HSE06. It isn't known whether the defect can turn negative, since no starting structure put a second electron into the first one's distortion.", "At a charge of +1, it has 2 Ca at 2.31 to 2.39 Å, 1 Nb at 2.36 Å and 2 La at 2.79 to 3.01 Å, where O had 1 Nb at 2.01 Å, 2 Ca at 2.33 to 2.40 Å and 2 La at 2.65 to 3.00 Å. At a charge of 0 the defect has the localised electron. 77% of its orbital is on one Nb. The Nb's 5 bonds to O, of 1.88 to 1.99 Å, lengthen by between 0.01 and 0.11 Å, and its bond to F, of 2.36 Å, shortens by 0.03 Å.", "At a charge of 0 the defect can capture a hole from the valence-band top, which frees 4.36 eV. The atoms then move, by 2.4 amu^½ Å in mass-weighted distance, and give 1.04 eV to phonons, so the emission peaks at 3.32 eV. Of that relaxation, 0.35 eV is the correction for the cell's size, mostly for the ions' polarisation beyond it. The motion and its forces are only those within the cell. By the forces that set off that motion, the phonons' mean energy is 73 meV, and so the Huang–Rhys factor is 14. That makes the band 0.65 eV wide at half its height in the cold, and 0.69 eV at 300 K. The two states' parabolas cross 2.6 eV up, which is the classical barrier to capture without light. Any error in HSE06's gap passes into these energies. Stiff modes rule the phonons' mean energy, so the Huang–Rhys factor is a lower bound. The hole is taken from its band's edge, though by this method it first traps itself in this crystal, by 0.72 eV, which would lower the zero-phonon line by as much. In our tests in GaN, this method's emission peaks were 0.15 to 0.9 eV too low.", "At a charge of −1 the extra electrons spread widely from each of the search's usual starting structures that settled in PBEsol, whose conduction band lies too low. So four distorted starting structures were relaxed again at a k-point where that band lies 0.11 eV higher. None gave a settled structure with those electrons localised in the gap. A DX centre isn't ruled out.", "By this method an electron also traps itself in the perfect crystal, by 0.62 eV, so no more than the rest of its depth binds it to the defect.", "F₂ and O₂ are taken as no richer than at 1000 K and 1 bar, and all else is at 0 K. With the Fermi level less than 3.34 eV above the valence-band top its energy is below zero, so it would form until it had pushed the Fermi level back. The supercell's shape and volume were held, and the strain around this F reaches its images, so the formation energies may be too high or too low."]}, "run_times": {"this_property": ["Our DFT code, r²SCAN single point (20 atoms, 36 k-points): 14 s on 4 vCPUs (AMD EPYC).", "Our DFT code, HSE06 single point with band energies (20 atoms, 24 k-points, bands at 3 k-points): 99 s on 16 vCPUs (AMD EPYC).", "Our DFT code, r²SCAN single point with band energies (20 atoms, 80 k-points, bands at 4 k-points): 27 s on 4 vCPUs (AMD EPYC).", "Our DFT code, r²SCAN DFPT Γ-point phonons, permittivity and Born charges with their ground state (20 atoms, 36 k-points, further k-points of its own for the field's response): 48 s on 16 vCPUs (AMD EPYC).", "pydefect, finite-size charge corrections, 15 runs: 2 to 5 s each on 4 vCPUs, summing to 51 s.", "Our DFT code, r²SCAN single point, 3 runs (80 atoms, 1 k-point): from 52 s to 59 s (charged cell) on 4 vCPUs (Intel Xeon), summing to 2.7 min.", "Our DFT code, r²SCAN single point with band energies (20 atoms, 80 k-points, bands at 14 k-points): 92 s on 4 vCPUs (Intel Xeon).", "Its runs, timed or not, include those on the perfect crystal, and any on an element, but not those behind its hull of competing phases."]}}